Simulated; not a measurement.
{"formula": "InGeO3", "space_group": "C2/c", "property": "large polarons", "method": {"name": "r²SCAN, by Fröhlich's model and Feynman's solution of it, from the band masses, the Born charges and the vibrations at Γ", "program": "dft", "known_error": "In our tests on six simple semiconductors and halides, the electrons' coupling lay within 20% of the value that follows from measurements in five (listed by Devreese, arXiv:cond-mat/0004497) and was half of it in CuCl (whose measured phonon we took from memory), and holes, edges of d or f bands and compounds of Pb, Bi or Po weren't tested."}, "notes": ["The remaining notes are on the crystal's structure and ground state.", "The gap of an oxide of Zn, Cd, In or tetravalent Sn in r²SCAN is often half the real one."], "caution": "Some of these results are doubtful; see the notes after them.", "values": {"electron_frohlich_coupling": null, "electron_polaron_binding_meV": null, "electron_polaron_mass_m_e": null, "hole_frohlich_coupling": null, "hole_polaron_binding_meV": null, "hole_polaron_mass_m_e": null, "mean_longitudinal_polar_phonon_meV": null}, "structure": {"cell": {"a": 10.461, "b": 9.669, "c": 5.635, "beta": 104.34}, "sites": [["In", "4e", 0, 0.1067, 0.25], ["In", "4e", 0, 0.6884, 0.25], ["Ge", "8f", 0.2173, 0.4111, 0.3027], ["O", "8f", 0.1118, 0.0614, 0.6218], ["O", "8f", 0.1491, 0.491, 0.5289], ["O", "8f", 0.1563, 0.2464, 0.2383]], "relaxed_in": "r²SCAN", "starting_structure": "a calculated one from the Open Quantum Materials Database"}, "ground_state": {"method": "r²SCAN", "program": "dft", "energy_above_hull_meV_per_atom": 134, "magnetic_order": "none"}, "notes_on_the_results": {"notes": ["A vibration at Γ is imaginary, at 34i cm⁻¹, so the crystal would distort. That vibration's kinetic energy is 55% In and 41% O. The model can't be solved with that vibration. ε∞, which doesn't depend on the vibrations, is 4.39."]}, "run_times": {"this_property": ["r²SCAN DFPT Γ-point phonons, permittivity and Born charges with their ground state (20 atoms, 60 k-points, further k-points of its own for the field's response): 2.9 min on 16 vCPUs (Intel Xeon).", "r²SCAN single point with band energies (20 atoms, 36 k-points, bands at 105 k-points): 16 s on 16 vCPUs (Intel Xeon).", "Together these used 50 vCPU-minutes."]}}